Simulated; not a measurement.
{"formula": "La3Rh2Ge4", "space_group": "C2/m", "property": "plasma frequency and Fermi velocity", "method": {"name": "r²SCAN", "program": "The DFT code and BoltzTraP2 26.3.1", "known_error": "In our tests on 28 metals, its plasma frequencies missed the measured ones by 13% in the median and were mostly too high, most of all in the magnets Fe and FeSn, at 1.7 and 2.6 times the measured."}, "notes": ["BoltzTraP2 interpolated the bands from 2393 irreducible k-points. The sums over the Fermi surface are at 300 K, without spin–orbit coupling. The plasma frequency is Drude's, unscreened. All electrons are taken to have one mean free path λ, which isn't calculated. Correlations that make electrons heavier are left out."], "values": {"plasma_frequency_eV": 2.89, "rms_fermi_velocity_1e5_m_per_s": 3.5, "resistivity_times_mean_free_path_1e-16_ohm_m2": 22.4, "lowest_plasma_frequency_eV": 2.03, "highest_plasma_frequency_eV": 3.6, "resistivity_times_mean_free_path_along_best_axis_1e-16_ohm_m2": 15.6, "resistivity_times_mean_free_path_along_worst_axis_1e-16_ohm_m2": 37.0}, "structure": {"cell": {"a": 11.615, "b": 4.217, "c": 8.578, "beta": 101.24}, "sites": [["La", "2a", 0, 0, 0], ["La", "4i", 0.3328, 0, 0.3424], ["Rh", "4i", 0.3981, 0, 0.7292], ["Ge", "4i", 0.0513, 0, 0.382], ["Ge", "4i", 0.2681, 0, 0.9217]], "relaxed_in": "r²SCAN", "starting_structure": "a calculated one from the Alexandria database"}, "ground_state": {"method": "r²SCAN", "program": "dft", "energy_above_hull_meV_per_atom": 32, "magnetic_order": "none"}, "notes_on_the_results": {"notes": ["The plasma frequency is 3.60 eV along b, 2.84 at 22° from [10−1] and 2.03 at 5° from [101], with a root mean square of 2.89. On their own k-mesh, these sums have 0.60 states per eV and atom at the Fermi level.", "The resistivity times λ is 15.6 × 10⁻¹⁶ Ω m² along b, 23.4 at 22° from [10−1] and 37.0 at 4° from [101], with a harmonic mean of 22.4."]}, "run_times": {"this_property": ["r²SCAN single point with band energies, 8 runs (9 atoms, 240 k-points): from 15 s (bands at 112 k-points) to 52 s (bands at 1,197 k-points) on 16 vCPUs, summing to 3.6 min.", "BoltzTraP2, band interpolation and Boltzmann transport, 4 runs (9 atoms, 6 bands): from 4 s (112 irreducible k-points) to 39 s (2,393 irreducible k-points) on 4 vCPUs (AMD EPYC), summing to 53 s.", "Together these used 62 vCPU-minutes."]}}